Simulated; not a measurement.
{"formula": "Co13Ni2", "space_group": "P-1", "property": "relaxed structure and formation energy", "method": {"name": "r²SCAN", "program": "dft", "known_error": "On magnetic metals in our tests, it missed measured formation enthalpies by 0.08 eV per atom and volumes by 2% on average. Its competing phases and elements may have used any of our builds. Put on one zero, their energies agreed within 0.13 meV per atom in nine of ten, but about one magnetic run in fifty ended in another state."}, "notes": ["A learned potential took the relaxation's first steps, and DFT finished it. No distortion of lower symmetry was looked for, except any that an order of spins or orbitals brings, so the crystal may be unstable against one.", "The hull is built from a list of measured and predicted phases of these elements, in the same method. Most of those were relaxed by a learned potential and then loosely by DFT, which in a few left the potential's cell as it was.", "In our tests the cohesive energies of 22 transition metals missed by 0.4 eV per atom on average, and a compound carries its elements' errors in proportion.", "The states at the Fermi level are averaged over about 0.1 eV.", "A label such as Co1 counts that element's sites, in the structure's order.", "The formation energy is relative to ferromagnetic fcc Co (lower in r²SCAN than its usual form) and ferromagnetic fcc Ni.", "Our list of phases has no other structure of this formula, so none was compared.", "r²SCAN puts the magnetic metals Cr, Fe and Co too low in energy beside many of their compounds, so one that has been made can seem unstable, most of all where that element is among its competing phases. In our tests, the formation energies of CoSb, Co₂P, Zr₂Co, HfCo₂, FeGe, FeSi and Cr₃Si lay about 0.1 to 0.2 eV per atom above measured ones, but those of Pt's alloys with Cr or Fe (CrPt₃, FePt, FePt₃ and Fe₃Pt) lay about as far below.", "r²SCAN can give a metal moments that are too large, or that the real one lacks, and can choose the wrong order."], "caution": "Some of these results are doubtful; see the notes after them.", "values": {"formation_energy_eV_per_atom": 0.011, "energy_above_hull_meV_per_atom": 22, "cohesive_energy_eV_per_atom": 4.71, "band_gap_eV": 0.0, "states_at_fermi_level_per_eV_per_atom": 0.89, "unenhanced_sommerfeld_coefficient_mJ_per_K2_per_mol_of_atoms": 2.09, "density_g_per_cm3": 8.93, "volume_Å3_per_atom": 10.95, "magnetic_order": "ferromagnetic", "kind_of_order_is_decided_in_this_method": true, "net_moment_μB_per_formula_unit": 26.53, "dimensions_of_bonding": 3, "is_polar": false, "nearest_neighbours_Å": {"Co–Co": 2.39, "Co–Ni": 2.43}, "neighbours": {"Co1, Co3 and Co6": "12 Co (6 at 2.39 to 2.43 and 6 at 2.75 to 2.86 Å) and 2 Ni at 2.43 to 2.45 Å", "Co2": "11 Co (7 at 2.40 to 2.44 and 4 at 2.79 to 2.84 Å) and 3 Ni (1 at 2.47, 1 at 2.76 and 1 at 2.77 Å)", "Co4": "13 Co (8 at 2.40 to 2.45 and 5 at 2.77 to 2.82 Å) and 1 Ni at 2.77 Å", "Co5": "11 Co (7 at 2.40 to 2.44 and 4 at 2.79 to 2.84 Å) and 3 Ni (1 at 2.46, 1 at 2.76 and 1 at 2.77 Å)", "Co7": "12 Co (7 at 2.39 to 2.45 and 5 at 2.75 to 2.84 Å) and 2 Ni at 2.45 and 2.76 Å", "Ni": "14 Co at 2.43 to 2.77 Å"}, "shortest_distances_of_other_pairs_Å": {"Ni–Ni": 3.95}, "lowest_mixture_of_other_formulas": [{"formula": "Co3Ni", "space_group": "P6_3/mmc", "share_of_atoms": 0.533, "formation_energy_eV_per_atom": -0.021, "structure_is_from": "the Materials Project"}, {"formula": "Co", "share_of_atoms": 0.467}], "energy_above_that_mixture_meV_per_atom": 22}, "structure": {"cell": {"a": 4.642, "b": 6.092, "c": 6.256, "alpha": 72.1, "beta": 82.29, "gamma": 78.19}, "sites": [["Co", "1a", 0, 0, 0], ["Co", "2i", 0.1431, 0.4017, 0.6635], ["Co", "2i", 0.0674, 0.2045, 0.331], ["Co", "2i", 0.1985, 0.6027, 1.0032], ["Co", "2i", 0.3247, -0.0006, 0.6638], ["Co", "2i", 0.466, 0.398, 0.3293], ["Co", "2i", 0.3974, 0.1971, 1.0049], ["Ni", "2i", 0.2682, 0.8, 0.3334]], "relaxed_in": "r²SCAN", "before_relaxation": {"source": "a calculated one from the Alexandria database", "space_group": "P-1", "cell": {"a": 4.681, "b": 6.125, "c": 6.305, "alpha": 69.02, "beta": 82.37, "gamma": 79.87}, "sites": [["Co", "1a", 0, 0, 0], ["Co", "2i", 0.1008, 0.4165, 0.6941], ["Co", "2i", 0.1352, 0.2025, 0.2642], ["Co", "2i", 0.2349, 0.5852, 0.9717], ["Co", "2i", 0.3311, 0.0019, 0.6651], ["Co", "2i", 0.4275, 0.419, 0.3592], ["Co", "2i", 0.4652, 0.1996, 0.9366], ["Ni", "2i", 0.201, 0.8003, 0.4003]]}}, "notes_on_the_results": {"notes": ["The crystal's relaxation moved far from the starting structure."]}, "run_times": {"relaxation_and_ground_state": ["The learned potential PET-OMat, first guess at the structure, which DFT may not use (15 atoms): 9 s on 4 vCPUs (AMD EPYC).", "r²SCAN single point, 24 runs: from 27 s (15 atoms, 60 k-points, spin-polarised) to 7.4 min (15 atoms, 294 k-points, spin-polarised, light settings) on 4 vCPUs, summing to 44 min.", "r²SCAN single point, 7 runs (spin-polarised): from 4 s (15 atoms, 294 k-points, light settings) to 11 s (60 atoms, 160 k-points) on one H100 GPU, summing to 40 s.", "r²SCAN single point, 6 runs (spin-polarised): from 50 s to 2.1 min (both of those: 30 atoms, 162 k-points, light settings) on 16 vCPUs, summing to 7.9 min.", "r²SCAN relaxation, 5 runs (spin-polarised): from 90 s (15 atoms, 539 k-points, 5 steps) to 32 min (60 atoms, 72 k-points, 8 steps) on 16 vCPUs, summing to 40 min.", "r²SCAN single point, 10 runs (15 atoms, 294 k-points, spin-polarised, light settings): 4.5 to 16 min each on 4 vCPUs (Intel Xeon), summing to 1.8 h.", "r²SCAN single point, 7 runs (30 atoms, spin-polarised, light settings): from 2.2 min to 8.4 min (both of those: 162 k-points) on 16 vCPUs (AMD EPYC), summing to 33 min.", "r²SCAN single point, 5 runs (30 atoms, spin-polarised, light settings): from 24 s to 36 s (both of those: 147 k-points) on one H100 GPU, summing to 2.4 min.", "r²SCAN relaxation (15 atoms, 240 k-points, spin-polarised, 6 steps): 6.8 min on 16 vCPUs (AMD EPYC).", "r²SCAN single point with band energies (15 atoms, 576 k-points, bands at 237 k-points, spin-polarised): 66 s on 16 vCPUs (AMD EPYC).", "r²SCAN single point with band energies, 2 runs (15 atoms, 576 k-points, bands at 236 k-points, spin-polarised): 6 s each on one H100 GPU.", "Together these used 34 vCPU-hours and 3.3 min of an H100."]}}